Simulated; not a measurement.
{"formula": "YFe4Ga8", "space_group": "I4/mmm", "property": "magnetic ground state among collinear orders", "method": {"name": "r²SCAN", "program": "dft", "known_error": "On metals of V to Ni other than oxides and halides in our tests, it told rightly whether a magnet has a net moment or is an antiferromagnet in 82 of 96, made strong magnets' net moments 14% too large on average, and gave moments to 13 of 22 that have no magnetic order. Its competing phases and elements may have used any of our builds. Put on one zero, their energies agreed within 0.13 meV per atom in nine of ten, but about one magnetic run in fifty ended in another state."}, "notes": ["The moments are spins alone, and a site's is that within a sphere whose radius is about 0.4 of its atom's shortest bond.", "A label such as Ga1 counts that element's sites, in the structure's order.", "r²SCAN puts the magnetic metals Cr, Fe and Co too low in energy beside many of their compounds, so one that has been made can seem unstable, most of all where that element is among its competing phases.", "Plain r²SCAN's moments in the antiferromagnetic metals that we tested were about right where the measured ones are large, but 1 to 2 μB too high where those are about 2 μB or less. Plain r²SCAN also gives moments, small or large, to many metals that have no magnetic order."], "caution": "Some of these results are doubtful; see the notes after them.", "values": {"magnetic_order": "antiferromagnetic", "kind_of_order_is_decided_in_this_method": false, "net_moment_μB_per_formula_unit": 0.0, "site_moments_μB": {"Fe": [2.34, -2.34], "Ga1": [0.04, -0.04, 0.0], "Ga2": [0.04, -0.04, 0.0]}, "list_of_orders": [{"order": "parallel spins", "energy_meV_per_magnetic_atom": 0}, {"order": "the ground state's order (spins opposed in none of the Fe–Fe pairs at 2.54 Å, half at 4.36 Å and all at 6.16 Å)", "energy_meV_per_magnetic_atom": 1.9}, {"order": "spins opposed in none of the Fe–Fe pairs at 2.54 Å, half at 4.36 Å and half at 6.16 Å", "energy_meV_per_magnetic_atom": 3.0}, {"order": "spins opposed in none of the Fe–Fe pairs at 2.54 Å, all at 4.36 Å and none at 6.16 Å", "energy_meV_per_magnetic_atom": 24}, {"order": "spins opposed in all of the Fe–Fe pairs at 2.54 Å, all at 4.36 Å and none at 6.16 Å", "energy_meV_per_magnetic_atom": 195}]}, "structure": {"cell": {"a": 8.715, "c": 5.065}, "sites": [["Y", "2a", 0, 0, 0], ["Fe", "8f", 0.25, 0.25, 0.25], ["Ga", "8i", 0.3411, 0, 0], ["Ga", "8j", 0.2733, 0.5, 0]], "relaxed_in": "r²SCAN", "starting_structure": "a calculated one from the Alexandria database"}, "ground_state": {"method": "r²SCAN", "program": "dft", "energy_above_hull_meV_per_atom": 21}, "notes_on_the_results": {"notes": ["By their coarse meshes of k-points, the list's energies can be several meV off.", "The magnetic order is undecided, since the lowest states are too close to rank with confidence. One of them has a net moment of 8.8 μB per formula unit, and the values are for another. Spins are parallel out to 2.53 Å, and opposed in half of the Fe–Fe pairs at 4.36 Å and in half at 5.04 Å. The spins form alternating (100) layers, 4.4 Å apart.", "This is the lowest state found from 16 collinear starts. The list's distances and energies, per Fe, are from rougher runs with fewer k-points, on the structure relaxed from parallel spins. With the two compared states relaxed and with the full k-points, this state lies 3.8 meV per Fe below parallel spins. The list leaves out further states, from +115 up.", "In its magnetic order, a distortion strains the crystal by up to 0.6% and shifts atoms by up to 0.04 Å, which is averaged out in the structure that is given."]}}